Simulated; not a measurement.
{"formula": "SiO2", "space_group": "P3_221", "property": "point defect", "of": {"defect": "Cd on Si's site"}, "method": {"name": "r²SCAN supercell at one k-point, searched from several starting structures in PBEsol, corrected for its size, and set against HSE06's band edges, with the energies of the states that are stable or nearly so from a larger supercell of 162 atoms", "program": "VASP 6.6.1, with our DFT code for the band edges and the permittivity, and pydefect 0.10.1 for the correction", "known_error": "This sort of defect wasn't checked systematically, but donors' levels deeper than 0.1 eV were 0.4 eV from measured ones on average, and anion vacancies' 0.6 eV, and localised holes were up to 0.8 eV too deep; formation energies were 0.5 eV off for Schottky and Frenkel pairs, nearly all in halides, and a like calculation of neutral oxygen vacancies was 0.8 eV off; those tests had no larger supercell."}, "notes": ["Charges from +4 to −2 were calculated, in a supercell of 72 atoms whose images lie 9.8 Å apart. There, at one mean-value k-point, away from Γ, VASP relaxed 44 defect structures with PBEsol, and then, with r²SCAN, the best at each charge that the defect held. A relaxation stops, often at its first step in the second functional, once it is predicted to gain under 4 meV more in the first or 8 meV in the second, and that gain is counted. One that runs out of steps may have up to 50 meV left. The size correction (after Kumagai and Oba) uses a static permittivity of 4.4 to 4.6 by axis.", "The remaining notes are on the crystal's structure and ground state.", "The gap in r²SCAN is typically 20 to 30% too narrow, by our tests."], "caution": "Some of these results are doubtful; see the notes after them.", "values": {"host_band_gap_eV": 7.78, "stable_charges": [0, -1, -2], "further_charges_may_be_stable": true, "transition_levels": [{"charges": "0/-1", "above_valence_band_eV": null, "below_conduction_band_eV": null}, {"charges": "-1/-2", "above_valence_band_eV": 4.31, "below_conduction_band_eV": 3.47, "kind": "hole localised at the defect"}], "formation_energy_with_fermi_level_at_valence_band_top_eV": {"0": null, "-1": 7.65, "-2": 11.96}, "formation_energy_with_fermi_level_in_mid_gap_eV": 3.76, "growth_for_these_energies": {"favours_the_defect": "most", "chemical_potentials_from_elements_at_0_K_eV": {"Cd": -1.66, "Si": -6.86}, "in_equilibrium_with": ["O₂ gas at 1000 K and 1 bar", "solid CdSiO₃ from the Materials Project"]}, "unpaired_electrons": {"0": 2, "-1": 1, "-2": 0}, "capture_of_a_carrier": {"charge_before": -1, "captures": "electron", "zero_phonon_line_eV": 3.47, "relaxation_energy_eV": 1.49, "mean_phonon_energy_meV": 81, "huang_rhys_factor": null, "classical_barrier_to_nonradiative_capture_eV": 0.66, "emission_peak_if_radiative_eV": 1.98, "emission_width_at_300_K_eV": 0.86}}, "structure": {"cell": {"a": 4.923, "c": 5.418}, "sites": [["Si", "3a", 0.4693, 0, "2/3"], ["O", "6c", 0.1448, 0.7315, 0.5483]], "relaxed_in": "r²SCAN", "starting_structure": "a measured one from the Crystallography Open Database"}, "ground_state": {"method": "r²SCAN", "program": "our DFT code", "energy_above_hull_meV_per_atom": 0, "magnetic_order": "none"}, "notes_on_the_results": {"notes": ["Aligned by the mean electrostatic potential, HSE06's valence-band top lies 0.88 eV below r²SCAN's, and its conduction-band bottom 0.30 eV above r²SCAN's, whose gap is 6.60 eV with the supercell's settings. Unless it is said below, a deep level stays put while those edges move, so its depth changes by that edge's shift.", "With r²SCAN, VASP also relaxed the states that are stable or nearly so in a larger supercell, of 162 atoms whose images lie 13.8 Å apart, and corrected them likewise. That changed their energies by +0.37 eV at +3, +0.30 eV at +2, −0.24 eV at +1, −0.05 eV at 0, −0.14 eV at −1 with the hole trapped and +0.03 eV at −2. The results include those changes, while the structures, the relaxation that follows a capture and any other state's energy are the first cell's. Counting from the valence-band top, the first cell alone gave (+3/+2) at 0.38 eV; (+2/−1) unsettled at 1.60 eV; (−1/−2) at 4.14 eV. Not all of that is settled. A still larger cell might move (+2/0), (−1/−2) and the formation energy by up to as much again, either way.", "At the level (−1/−2) the hole is localised on a single O (one with 1 Cd and 1 Si neighbours). Its energy is taken from the orbital that it empties, in the distorted cell with that orbital filled, since r²SCAN would spread it out, and moves with the valence-band top from r²SCAN to HSE06.", "At a charge of −2, it has 4 O at 2.11 to 2.15 Å, where Si had 4 O at 1.61 Å, and lies 0.3 Å off the site, and 4 O atoms have moved 0.6 to 0.8 Å off their sites. At a charge of 0, with two unpaired electrons and 78% of the atoms' spin on four O, it has 4 O at 2.00 to 2.16 Å, where Si had 4 O at 1.61 Å, and lies 0.6 Å off the site, and 2 O atoms have moved 0.8 Å away from the defect's site. At a charge of +2, it has 4 O at 2.04 to 2.36 Å, where Si had 4 O at 1.61 Å (of which 2 O are now 3.06 Å away), and lies 2.1 Å off the site, and one O atom has moved 2.2 Å off its site, and two O have formed a bond of 1.38 Å. At a charge of +3, with one unpaired electron and 84% of the atoms' spin on three O, it has 4 O at 2.10 to 2.40 Å, where Si had 4 O at 1.61 Å (of which 2 O are now 3.10 to 3.24 Å away), and lies 2.2 Å off the site, and one O atom has moved 2.0 Å off its site, and two O have formed a bond of 1.34 Å. At a charge of −1 the defect has the localised hole. 88% of its orbital is on one O. The O's bond to Si, of 1.56 Å, lengthens by 0.09 Å, and its bond to Cd, of 2.15 Å, lengthens by 0.24 Å. The angle between those two bonds opens from 117° to 126°.", "At a charge of −1 the defect can capture an electron from the conduction-band bottom, which frees 3.47 eV. The atoms then move, by 4.7 amu^½ Å in mass-weighted distance, and give 1.49 eV to phonons, so the emission peaks at 1.98 eV. Of that relaxation, 0.44 eV is the correction for the cell's size, mostly for the ions' polarisation beyond it. The motion and its forces are only those within the cell. By the forces that set off that motion, the phonons' mean energy is 81 meV, and so the Huang–Rhys factor is 18. That makes the band 0.82 eV wide at half its height in the cold, and 0.86 eV at 300 K. The two states' parabolas cross 0.66 eV up, which is the classical barrier to capture without light. Any error in HSE06's gap passes into these energies. Stiff modes rule the phonons' mean energy, and far softer ones the atoms' motion, so that Huang–Rhys factor can't be trusted. In our tests in GaN, this method's emission peaks were 0.15 to 0.9 eV too low.", "At a charge of +4, +2 and 0 at least one starting structure didn't settle, or rearranged the whole cell, and is left out.", "At a charge of +3 the last hole lies on the host, is repelled by the defect, and is bound by less than the valence-band top moves from r²SCAN to HSE06, so that charge isn't counted. At a charge of 0 the second hole comes out 2.85 eV less deep than the first, but from plain r²SCAN, which tends to spread such carriers. So that charge may well lie lower, and its energy and levels aren't settled. By this method a hole also traps itself in the perfect crystal, by 0.68 eV, so no more than the rest of its depth binds it to the defect. Whether a charge more positive than 0 is stable isn't known, since that turns on an energy that this method can't give.", "These numbers aren't settled, and are only for information. With the Fermi level at the valence-band top, the formation energy came out at 2.97 eV at a charge of +3, 3.29 eV at +2, 4.78 eV at +1 and 6.19 eV at 0. Counted from the valence-band top, the runs put the level (+3/+2) at 0.31 eV, the level (+2/0) at 1.45 eV and the level (0/−1) at 1.46 eV.", "O₂ is taken as no richer than at 1000 K and 1 bar, and all else is at 0 K. With the Fermi level less than 1.80 eV below the conduction-band bottom its energy is below zero, so it would form until it had pushed the Fermi level back. The supercell's shape and volume were held, and the strain around this Cd reaches its images, so the formation energies may be too high or too low.", "The size correction reaches 1.7 eV in the first supercell, so the energy at a charge of −2 is less sure. No charge more negative than −2 was calculated, so any level at which this Cd takes electrons into its own s shell is missing. Each charge's spin was chosen at a k-point that splits degenerate levels, and in PBEsol unless another came close there, so a higher one may be the true one. At a charge of +2 and +3 it has moved so far that it is really an interstitial beside a vacancy. This Cd has no valence electron left to give once the defect's charge is −2, so at +2 the further holes are on the host's atoms. Only the nearest neighbours are listed, so longer bonds may be left out. HSE06 often makes so wide a gap too narrow, by a few tenths of an eV or, in the widest, by over 2 eV, so levels may lie further from one edge or both than is given, and one just inside the true gap may be missed. The edges' error also passes into the formation energies of charged states, and of those with a shallow or localised carrier.", "This defect has no settled list of stable charges in HSE06 or DD-RSH-CAM, so the functionals aren't compared on those, or on whether it has donor or acceptor levels. The one level that can be compared is (−1/−2): r²SCAN, HSE06 and DD-RSH-CAM put it 55%, 42% and 52% of the way up their gaps, and differ by 13% of the gap. Levels that aren't settled in r²SCAN, HSE06 or DD-RSH-CAM are left out of this comparison, and the functionals may differ more on those. These results aren't independent: each hybrid starts from r²SCAN's structures and spins and tries no other charge, and r²SCAN takes HSE06's band edges."]}, "run_times": {"this_property": ["Our DFT code, r²SCAN single point (9 atoms, 5×5×5 k-mesh): 3 s on 4 vCPUs (AMD EPYC).", "Our DFT code, HSE06 single point with band energies (9 atoms, 4×4×4 k-mesh, bands at 3 k-points): 11 s on 16 vCPUs (AMD EPYC).", "Our DFT code, r²SCAN single point with band energies (9 atoms, 180 k-points, bands at 4 k-points): 4 s on 4 vCPUs (AMD EPYC).", "Our DFT code, r²SCAN DFPT Γ-point phonons, permittivity and Born charges with their ground state (9 atoms, 5×5×5 k-mesh, further k-points of its own for the field's response): 11 s on 16 vCPUs (AMD EPYC).", "pydefect, finite-size charge corrections, 56 runs: 1 to 4 s each on 4 vCPUs, summing to 2.3 min.", "Its runs, timed or not, include those on the perfect crystal, and any on an element, but not those behind its hull of competing phases."]}}